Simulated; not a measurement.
{"property": "XPS core-level shifts at a defect", "host": "diamond", "formula": "C", "space_group": "Fd-3m", "defect": "Ge on a site of C next to N on a site of C", "symbol": "Ge_C–N_C(-1)", "charge": -1, "series": ["Core-level shifts of Ge in diamond", "Core-level shifts of N in diamond", "Core-level shifts of the host's atoms around a guest on a site of C next to N on a site of C in diamond"], "method": "Every value is calculated by DFT, and not measured, in the plane-wave PAW program VASP 6.6.1. The cell has 216 sites, on a lattice from r²SCAN in our DFT code, with one mean-value k-point, a cutoff of 410 eV, a finer grid for the density than usual and the PAW files C, Ge_d_GW and N. The start is the lowest state of this charge in an earlier search of many sites, shapes and spins, in r²SCAN and HSE06. Its relaxation is in the meta-GGA r²SCAN, as a closed shell. That state's bonds, charges and core levels are used to choose at most three atoms, within 5.5 Å of the defect. On that structure, r²SCAN, the screened hybrid HSE06 and the GGA PBEsol give each one's binding energy as the difference of two total energies (ΔSCF), without and with a whole core hole. Its electron leaves the cell, the valence electrons relax, and the atoms and the other core electrons are held. The hole has no spin, and there is no spin–orbit coupling. Such an energy holds a constant of the PAW file, so only its shift is given, from a reference in the same supercell. Our own code aligns each cell with the perfect one by its far atoms' core levels, and takes out the potential of a charged defect's images, as Kumagai and Oba's point charges (Phys. Rev. B 89, 195205) in the crystal's calculated static permittivity. The warm-ups start from neutral atoms' density, which in a charged cell draws a harmless warning from VASP's mixer (BRMIX).", "definitions": "A positive shift is to a higher binding energy. It's that between two peaks of one sample, with one Fermi level, in the limit of few defects. A defect that moves the Fermi level also moves all the peaks together, which isn't counted. A charged defect's own potential is counted, with no screening by free carriers or by a nearby defect of the other sign. The initial-state part is from the Kohn–Sham core level in the ground state, and the screening part is the rest, which is negative where the electrons screen the hole better than at the reference. The final state is the one that an SCF with a closed shell reached, and there are no satellites, widths or intensities. Few atoms lie beside a dilute defect, so a shift doesn't show that its peak could be seen. A small v is a vacancy.", "lab_check": "This method missed its lab check, whose mark was a mean miss of 25%. On 36 shifts of a host's atom with one or two known bonds changed, r²SCAN's mean miss was 0.63 eV, or 56% of the measured shifts' mean size (59% in HSE06 and 52% in PBEsol). Of the 34 that were measured at 0.3 eV or more, it gave 33 the right sign and 1 almost no shift, but it gave the smaller shift of Si–H in silicon the wrong sign. All are lines of O, C, Si, Ge or As, so no metal's line was checked, and none was measured at a lone defect in a bulk crystal. They are of the same bond at a surface, at an interface or in a film, where its strain, screening and charge differ. Our shift was too large in 13 of the 14 where our defect was charged (mostly O–H), and too small in 15 of the 22 where it was neutral. On 6 shifts between two forms of a guest, mostly in heavily doped or implanted samples, r²SCAN's mean miss was 2.55 eV (89%), with every sign right. Most of that miss is from two shifts in SiO₂ between forms of opposite charge, which it made about 2.5 times too large.", "known_error": "In our tests in r²SCAN, a cell about twice as large moved 35 shifts at 16 charged defects by a mean 0.02 eV (1.5% of their mean size) and at most 0.08, and 12 shifts at 6 neutral ones by a mean 0.04 eV (6%) and at most 0.15, at a deep defect in silicon. A cutoff of 600 eV with harder PAW files for the light elements moved 20 shifts by a mean 0.01 eV (0.7%). Like atoms' core levels in the perfect cells differ by up to 0.04 eV, and mostly by under 0.01, so a shift of under 0.1 eV means little. Searching 61 defects again, with three times the random moves, found a lower state at 7 of their 183 stable charges (4%).", "notes": ["With one k-point, atoms that should be alike beside a deep defect in silicon can differ in their places and shifts, and the most shifted of them is the one given. This host has shown the same error."], "lines": [{"line": "Ge 2p", "atom": "Ge1", "which": "the defect's own Ge", "neighbours_in_r²SCAN": "1 N at 1.71 Å and 3 C at 1.78 to 1.84 Å", "against": "the line of Ge_C(0) in the same crystal", "shift_eV": {"r²SCAN": -0.8, "HSE06": -0.8, "PBEsol": -0.81}, "agreement_between_methods": "The three methods agree on the sign. They span 0.01 eV, or 1% of their mean size.", "parts_in_r²SCAN_eV": {"initial_state": -0.82, "screening": 0.02}, "alignment_and_images_included_in_r²SCAN_eV": -0.62, "reference_sites_in_r²SCAN": [{"neighbours": "4 C at 1.77 Å"}]}, {"line": "N 1s", "atom": "N2", "which": "the defect's own N", "neighbours_in_r²SCAN": "2 C at 1.38 Å and 1 Ge at 1.71 Å", "against": "the line of N_C(+1) in the same crystal", "shift_eV": {"r²SCAN": -6.55, "HSE06": -6.82, "PBEsol": -6.43}, "agreement_between_methods": "The three methods agree on the sign. They span 0.39 eV, or 6% of their mean size.", "parts_in_r²SCAN_eV": {"initial_state": -7.07, "screening": 0.52}, "alignment_and_images_included_in_r²SCAN_eV": -1.2, "reference_sites_in_r²SCAN": [{"neighbours": "4 C at 1.56 Å"}]}, {"line": "C 1s", "atom": "C7", "which": "the C whose bonds the defect changes most, or one of several such, which is on or near a site of its own, 1.8 Å from the nearest part of the defect", "neighbours_in_r²SCAN": "3 C at 1.51 to 1.52 Å and 1 Ge at 1.84 Å", "against": "the line of C in the perfect crystal", "shift_eV": {"r²SCAN": -2.07, "HSE06": -2.13, "PBEsol": -2.0}, "agreement_between_methods": "The three methods agree on the sign. They span 0.13 eV, or 6% of their mean size.", "parts_in_r²SCAN_eV": {"initial_state": -1.98, "screening": -0.09}, "alignment_and_images_included_in_r²SCAN_eV": -0.55, "reference_sites_in_r²SCAN": [{"neighbours": "4 C at 1.54 Å"}]}], "structure_in_r²SCAN": {"shape": "One Ge lies on a 4-fold site of C, with 1 N at 1.71 Å and 3 C at 1.78 to 1.84 Å. One N lies 0.51 Å from a 4-fold site of C, with 2 C at 1.38 Å and 1 Ge at 1.71 Å. Those two atoms are 1.71 Å apart.", "largest_force_eV_per_Å": 0.02, "triplet_above_the_closed_shell_at_this_structure_and_k_point_eV": 1.77, "nearest_and_most_shifted_atoms": {"columns": "atom, x, y and z (Å from the defect's middle), and initial-state shift (eV; C 1s, Ge 2p and N 1s) from its own site in the perfect crystal, or for one of the defect's own atoms from its reference", "rows": ["Ge1 -0.359 0.686 -0.361 -0.82", "N2 0.359 -0.686 0.361 -7.07", "C3 -0.495 -1.232 1.291 -0.18", "C4 1.292 -1.230 -0.496 -0.17", "C5 0.563 1.722 -1.474 -1.68", "C6 -1.473 1.722 0.561 -1.67", "C7 -1.462 -0.289 -1.464 -1.98", "C8 1.399 0.933 1.393 -3.88", "C9 -1.422 -2.042 0.409 -0.85", "C10 0.411 -2.041 -1.423 -0.84", "C11 0.402 -2.016 2.212 -0.80", "C12 2.213 -2.015 0.400 -0.80", "C13 -0.497 -2.901 -0.499 -0.64", "C14 -1.349 -0.185 2.175 -0.51", "C15 -0.496 2.557 1.361 -0.86", "C16 2.177 -0.183 -1.350 -0.51", "C17 2.163 -0.124 2.160 -1.09", "C18 0.439 1.666 2.217 -1.28", "C19 2.220 1.666 0.436 -1.29", "C20 3.118 2.537 1.295 -1.07"]}, "references": {"Ge_C(0)": "One Ge lies on a 4-fold site of C, with 4 C at 1.77 Å.", "N_C(+1)": "One N lies on a 4-fold site of C, with 4 C at 1.56 Å."}, "primitive_cell_Å": ["0.0000 1.7799 -1.7799", "-1.7799 -1.7799 0.0000", "0.0000 1.7799 1.7799"], "supercell_matrix": [[-3, 0, 3], [-3, 0, -3], [-3, -6, -3]], "nearest_image_Å": 10.7}, "run_times": ["r²SCAN relaxation in VASP, with core levels and a triplet's single point, 3 runs (216 atoms): 246 to 487 s each on 16 vCPUs (AMD EPYC, Intel Xeon).", "r²SCAN relaxation of the perfect cell in VASP, with core levels (216 atoms): 132 s on 16 vCPUs (AMD EPYC).", "r²SCAN single point in VASP, and its Bader charges in critic2 (216 atoms): 308 s on 16 vCPUs (AMD EPYC).", "r²SCAN single points without a core hole and with each, in VASP, from a semilocal warm-up, 4 runs (216 atoms): 161 to 516 s each on 16 vCPUs (AMD EPYC, Intel Xeon).", "HSE06 single point without a core hole, in VASP, from a semilocal warm-up, 4 runs (216 atoms): 305 to 559 s each on 16 vCPUs (AMD EPYC, Intel Xeon).", "HSE06 single point with a core hole, in VASP, from a semilocal warm-up, 6 runs (216 atoms): 340 to 567 s each on 16 vCPUs (AMD EPYC, Intel Xeon).", "PBEsol single points without a core hole and with each, in VASP, from a semilocal warm-up, 4 runs (216 atoms): 110 to 321 s each on 16 vCPUs (AMD EPYC, Intel Xeon).", "PBEsol single point without a core hole, in VASP, from a semilocal warm-up (216 atoms): 38 s on 16 vCPUs (Intel Xeon)."]}